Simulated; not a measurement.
{"formula": "Ba3AuZn", "space_group": "P2_1/m", "property": "electric field gradients and quadrupole couplings", "method": {"name": "r²SCAN", "program": "dft", "known_error": "In our tests on 74 crystals, 83 quadrupole couplings of various elements lay typically 10% from the measured ones, and within 25% four times in five, though small ones can be far off."}, "notes": ["The gradients are for atoms at rest. Vzz is the tensor's principal value of largest size. A coupling is the size of eQVzz/h, for the isotope's tabulated quadrupole moment Q (Stone, IAEA, INDC(NDS)-0833, 2021). A site's number counts its element's sites in the structure's order. The gradients are calculated with harder PAW data than usual, which can change the gradients at elements other than Au by about a tenth.", "Spin–orbit coupling is left out, which can move the gradients at and beside Au. In our tests it moved some heavy elements' by next to nothing, and Bi's in Bi₂Se₃ by over half."], "caution": "Some of these results are doubtful; see the notes after them.", "values": {"sites": {"Ba1": {"Vzz_1e21_V_per_m2": 8.86, "asymmetry": 0.5, "isotope": "137Ba", "quadrupole_coupling_size_MHz": 50.6, "highest_NQR_line_MHz": 26.3}, "Ba2": {"Vzz_1e21_V_per_m2": -1.7, "asymmetry": 0.86, "isotope": "137Ba", "quadrupole_coupling_size_MHz": 9.71, "highest_NQR_line_MHz": 5.42}, "Ba3": {"Vzz_1e21_V_per_m2": -7.34, "asymmetry": 0.96, "isotope": "137Ba", "quadrupole_coupling_size_MHz": 41.9, "highest_NQR_line_MHz": 23.9}, "Zn": {"Vzz_1e21_V_per_m2": -4.25, "asymmetry": 0.99, "isotope": "67Zn", "quadrupole_coupling_size_MHz": 12.5, "highest_NQR_line_MHz": 3.32}}}, "structure": {"cell": {"a": 8.41, "b": 4.431, "c": 11.613, "beta": 102.31}, "sites": [["Ba", "2e", 0.1519, 0.25, 0.2821], ["Ba", "2e", 0.2752, 0.25, 0.9627], ["Ba", "2e", 0.6536, 0.25, 0.3576], ["Au", "2e", 0.592, 0.25, 0.8211], ["Zn", "2e", 0.0248, 0.25, 0.5515]], "relaxed_in": "r²SCAN", "starting_structure": "a calculated one from the Alexandria database"}, "ground_state": {"method": "r²SCAN", "program": "dft", "energy_above_hull_meV_per_atom": 21, "magnetic_order": "none"}, "notes_on_the_results": {"notes": ["By Löwdin's projections, Au's d orbitals hold 9.71 electrons, and dxy + dx²−y² − (dxz + dyz)/2 − dz² is 0.00, with z along the axis of Vzz. These counts move charge from anions to cations, so they compare only between sites with like neighbours, and to about 0.03 electron. A positive imbalance makes Vzz more positive, but uneven p orbitals, which aren't counted, often outweigh it.", "At Ba1, Ba2, Ba3 and Zn, a coarser mesh of k-points may change the gradient by up to a quarter, or by 0.04 × 10²¹ V/m² where it is small.", "Where the asymmetry is near 1, Vzz's sign and axis say little.", "The remaining notes are on the crystal's structure and ground state.", "No moments are counted, by the atomic spheres and the net moment, but the run that gives the ground state's energy is spin-polarised, which the real crystal may not be. Its spin density's absolute value adds up to 0.24 μB per atom. Other results here may be for a state without spin."]}, "run_times": {"this_property": ["r²SCAN single point with electric field gradients, 2 runs (10 atoms, 800 eV cutoff): 51 s (448 k-points) and 2.6 min (980 k-points) on 16 vCPUs (AMD EPYC).", "r²SCAN single point (10 atoms, 210 k-points, spin-polarised): 14 min on 16 vCPUs (AMD EPYC).", "Together these used 4.6 vCPU-hours."]}}